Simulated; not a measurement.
{"fragment": "CH3O", "formula": "CH3O", "face": "Ru(10-15)", "about": "Part of a network of reactions for the thermal atomic layer deposition of Ru on itself. The slab was cut from the crystal at rev-vdW-DF2's lattice (a = 2.711, c = 4.276 Å), and is 7.2 Å thick, with its lowest 50% of atoms held. It has narrow (0001) terraces, between steps of both close-packed sorts. In rev-vdW-DF2's tests of this slab with Cl, CO and an adatom, a finer k-mesh than the energies' moved an energy of adsorption by up to 0.01 eV (0.6%), a wider cell (where the site was the same) by 0.01 eV (0.6%), and more held layers by 0.13 eV (7.0%), where the percentages are of those energies' mean size.", "method": "Plane-wave PAW DFT. rev-vdW-DF2 made the structures and vibrations, from starts that learned potentials proposed, and r²SCAN+rVV10, optB88-vdW and RPBE are single points on those structures. optB88-vdW is close kin to rev-vdW-DF2, so their agreement shows little, and RPBE has no dispersion, so it binds large fragments too weakly. A star marks what is adsorbed. Each fragment is alone in its cell on a clean face, where a film that grows is crowded and rough. Energies are electronic, with no zero-point energy unless they say so. The slab is Ru80, with its lowest 40 atoms held, in a cell of 1.35 nm² by 25 Å, with a dipole correction. Its k-mesh is 2×2 shifted for structures and 3×3 for energies, which are extrapolated from a Gaussian smearing of 0.2 eV. Each energy had a search for lower electronic states. rev-vdW-DF2's also tested for a magnet, and the other methods have spin only where it found one. Free molecules and solids were relaxed in rev-vdW-DF2 too, in cells and meshes of their own, and each method has one cutoff for them and the slab. Atoms count as bonded within 1.22 times the sum of their covalent radii plus 0.1 Å, and hollows of different stacking aren't told apart. Wavenumbers are with the slab held still, so by the reduced mass the stretch of a bond to one of its atoms is too low, by up to about half where that atom is much the lighter.", "search": "The learned potential PET-MAD relaxed 40 starts, which were made by docking it at random sites. It then tried 16 changes to the lowest. Another learned potential relaxed 96 more starts. DFT relaxed 5 of the proposed structures.", "known_errors": ["Against 9 binding energies of H, O and small molecules on Ru, Rh and Ir, derived from measurements, the mean absolute error was 0.33 eV (29% of the mean size) in rev-vdW-DF2, 0.49 (43%) in r²SCAN+rVV10, 0.33 (29%) in optB88-vdW and 0.29 (25%) in RPBE. In rev-vdW-DF2, all of them were too strong. RPBE's error is mostly that of NH₃ and two alkanes, which it binds too weakly or not at all. In rev-vdW-DF2, 7 differences between them of over 0.2 eV (0.61 on average) were 25% off, and 100% had the right sign. So rev-vdW-DF2 missed our pass mark (0.2 eV and 25%, with differences under 50% off and 85% right in sign). Trends between faces are barely tested. No measured case had a halogen, a precursor or a large ligand, or was on Mo or a compound.", "A random 75 early fragments were searched again, about three times as hard and from another seed. In rev-vdW-DF2 that found a state over 0.1 eV lower (3% of a mean formation energy) in 6 of them, by at most 0.8 eV. The larger ones among them had had about 50 to 65 starts on PET-MAD, where later ones have 112."], "first_starts_that_became_something_else_on_PET-MAD": {"HCHO* + H*": 1}, "formation_energy_eV": {"reaction": "CH4(g) + H2O(g) → CH3O* + 1.5 H2(g)", "rev-vdW-DF2": -0.03, "r²SCAN+rVV10": -0.05, "optB88-vdW": -0.11, "RPBE": 0.65, "range": "0.76 eV, 362% of their mean size (0.08 eV without RPBE)", "signs": "differ, but only by RPBE's"}, "in_rev-vdW-DF2": {"bonded": "O to 2 Ru", "bonds_to_the_slab_Å": {"O5–Ru(s)": [2.07, 2.07]}, "own_bonds_Å": {"C1–H2": 1.1, "C1–H3": 1.1, "C1–H4": 1.1, "C1–O5": 1.43}, "bader_charge_e": -0.47, "bader_charges_e": {"C1": 0.47, "H2": 0.02, "H3": 0.02, "H4": 0.02, "O5": -1.01}, "work_function_eV": {"clean": 4.87, "with_it": 4.69}, "d_band_centre_of_the_bonded_atoms_when_clean_eV": -1.32, "largest_move_of_a_slab_atom_Å": 0.06, "wavenumbers_cm-1": "69 103 121 182 303 359 981 1113 1130 1404 1423 1427 2895 2973 3000", "poses_and_their_eV_above_it_on_the_structures_mesh": [["O to 2 Ru", 0.0], ["O to 2 Ru", 0.09], ["O to 2 Ru", 0.12], ["H to 1 Ru; O to 1 Ru", 0.32]], "structure_Å": "C1 0.00 0.00 2.33; H2 -0.04 0.89 2.97; H3 -0.94 -0.09 1.76; H4 0.13 -0.90 2.96; O5 1.12 0.12 1.45; Ru(s) 1.38 1.47 -0.10; Ru(s) 1.66 -1.15 -0.10"}, "run_times": ["a search for a fragment's poses with the learned potential PET-MAD (85 atoms): 176 s on 16 vCPUs (AMD EPYC).", "relaxations with a learned potential, and not DFT (85 atoms): 11 s on one shared H100.", "rev-vdW-DF2 relaxation of a slab, 6 runs (80 to 85 atoms): 45 to 913 s each on 16 vCPUs (AMD EPYC, Intel Xeon).", "rev-vdW-DF2 single point on a slab, with a search for lower electronic states, 3 runs (80 to 85 atoms): 31 to 1,301 s each on 16 vCPUs (AMD EPYC, Intel Xeon).", "r²SCAN+rVV10 single point on a slab, with a search for lower electronic states, 2 runs (80 to 85 atoms): 170 to 295 s each on 16 vCPUs (AMD EPYC).", "optB88-vdW single point on a slab, with a search for lower electronic states, 2 runs (80 to 85 atoms): 45 to 99 s each on 16 vCPUs (AMD EPYC, Intel Xeon).", "RPBE single point on a slab, with a search for lower electronic states, 2 runs (80 to 85 atoms): 39 to 63 s each on 16 vCPUs (AMD EPYC).", "rev-vdW-DF2 force constants of an adsorbate by finite differences in the DFT code (85 atoms): 814 s on 16 vCPUs (AMD EPYC)."]}